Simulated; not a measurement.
{"formula": "Ti2Fe2Rh2InAl", "space_group": "P-4m2", "property": "Bader charges", "method": {"name": "r²SCAN, with Bader's analysis of the density", "program": "our DFT code", "known_error": "In our tests on over 100 crystals, our DFT code's and VASP's mean charges of an element differed by 0.01 e in the median, and by about 0.3 e at most, in perchlorates, where our DFT code's match a calculation with all the electrons."}, "notes": ["A Bader charge is not an oxidation state: in a salt it's usually smaller, and in an alloy it also counts how the atoms share the space.", "Our own script averages the atoms' charges, and gives any maximum of the density on a bond between two like atoms of a non-metal or metalloid to those atoms.", "Electrons between the atoms, as in an electride, count as an atom's unless the density has a maximum there.", "The remaining notes are on the crystal's structure and ground state.", "r²SCAN puts the magnetic metals Cr, Fe and Co too low in energy beside many of their compounds, so one that has been made can seem unstable, most of all where that element is among its competing phases.", "r²SCAN can give a metal moments that are too large, or that the real one lacks, and can choose the wrong order."], "structure": {"cell": {"a": 4.354, "c": 6.099}, "sites": [["Ti", "1a", 0, 0, 0], ["Ti", "1c", 0.5, 0.5, 0.5], ["Fe", "2g", 0, 0.5, 0.26], ["Rh", "2g", 0, 0.5, 0.7298], ["In", "1b", 0.5, 0.5, 0], ["Al", "1d", 0, 0, 0.5]], "relaxed_in": "r²SCAN", "starting_structure": "a calculated one from the Open Quantum Materials Database"}, "values": {"mean_charges_e": {"Ti": 1.38, "Fe": -0.41, "Rh": -1.82, "In": 0.05, "Al": 1.63}, "mean_basin_volumes_Å3": {"Ti": 9.8, "Fe": 14.7, "Rh": 21.5, "In": 16.6, "Al": 7.1}}, "ground_state": {"method": "r²SCAN", "program": "our DFT code", "energy_above_hull_meV_per_atom": 101, "magnetic_order": "antiferromagnetic"}, "run_times": {"this_property": ["Our DFT code, r²SCAN single point with Bader charges (8 atoms, 768 k-points, spin-polarised): 5.5 min on 16 vCPUs (AMD EPYC)."]}}